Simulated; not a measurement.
{"formula": "RhGaGe2", "space_group": "Cmcm", "property": "Bader charges", "method": {"name": "r²SCAN, with Bader's analysis of the density", "program": "our DFT code", "known_error": "In our tests on over 100 crystals, our DFT code's and VASP's mean charges of an element differed by 0.01 e in the median, and by about 0.3 e at most, in perchlorates, where our DFT code's match a calculation with all the electrons."}, "notes": ["A Bader charge is not an oxidation state: in a salt it's usually smaller, and in an alloy it also counts how the atoms share the space.", "Our own script averages the atoms' charges, and gives any maximum of the density on a bond between two like atoms of a non-metal or metalloid to those atoms.", "Electrons between the atoms, as in an electride, count as an atom's unless the density has a maximum there."], "values": {"mean_charges_e": {"Rh": -0.74, "Ga": 0.52, "Ge": 0.11}, "mean_basin_volumes_Å3": {"Rh": 17.9, "Ga": 14.9, "Ge": 16.5}}, "structure": {"cell": {"a": 3.853, "b": 8.594, "c": 7.957}, "sites": [["Rh", "4c", 0, 0.2091, 0.25], ["Ga", "4c", 0, 0.9173, 0.25], ["Ge", "8f", 0, 0.3588, 0.5424]], "relaxed_in": "r²SCAN", "starting_structure": "a calculated one from the Alexandria database"}, "ground_state": {"method": "r²SCAN", "program": "our DFT code", "energy_above_hull_meV_per_atom": 143, "magnetic_order": "none"}, "run_times": {"this_property": ["Our DFT code, r²SCAN single point with Bader charges (8 atoms, 800 k-points): 43 s on 4 vCPUs (AMD EPYC)."]}}